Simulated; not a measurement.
{"formula": "Y5Sn3Ge", "space_group": "P6_3/mcm", "property": "relaxed structure and formation energy", "method": {"name": "r²SCAN", "program": "dft", "known_error": "On alloys and other crystals with few anions or none in our tests, it missed measured formation enthalpies by 0.05 eV per atom and volumes by 1.5% on average. Its competing phases and elements may have used any of our builds. Put on one zero, their energies agreed within 0.13 meV per atom in nine of ten, but about one magnetic run in fifty ended in another state."}, "notes": ["A learned potential took the relaxation's first steps, and DFT finished it. No distortion of lower symmetry was looked for, except any that an order of spins or orbitals brings, so the crystal may be unstable against one.", "The values with spin–orbit coupling rest on a further run, with no atom moved. All the others leave it out.", "The hull is built from a list of measured and predicted phases of these elements, in the same method. Most of those were relaxed by a learned potential and then loosely by DFT, which in a few left the potential's cell as it was.", "In our tests the cohesive energies of 22 transition metals missed by 0.4 eV per atom on average, and a compound carries its elements' errors in proportion.", "The states at the Fermi level are averaged over about 0.1 eV.", "A label such as Y1 counts that element's sites, in the structure's order.", "The formation energy is relative to hcp Y (ferromagnetic in r²SCAN, unlike the real metal; the moments lower that metal by about 40 meV per Y atom), grey Sn and diamond Ge.", "Our list of phases has no other structure of this formula, so none was compared.", "r²SCAN puts grey tin, the reference for Sn, about 0.1 eV per atom too far below white tin, the metal (against the real difference in Mehl et al., arXiv:2010.07168). So a metal's formation energy can be about 0.1 eV too high for each Sn atom, as our fit to measured intermetallics also finds, with a wide scatter. That changes its energy above the hull only where elemental Sn is a competing phase."], "values": {"formation_energy_eV_per_atom": -0.907, "energy_above_hull_meV_per_atom": 13, "cohesive_energy_eV_per_atom": 4.71, "band_gap_eV": 0.0, "states_at_fermi_level_per_eV_per_atom": 0.49, "unenhanced_sommerfeld_coefficient_mJ_per_K2_per_mol_of_atoms": 1.15, "density_g_per_cm3": 6.02, "volume_Å3_per_atom": 26.75, "magnetic_order": "none", "formation_energy_with_spin_orbit_eV_per_atom": -0.909, "band_gap_with_spin_orbit_eV": 0.0, "states_at_fermi_level_with_spin_orbit_per_eV_per_atom": 0.49, "dimensions_of_bonding": 3, "is_polar": false, "nearest_neighbours_Å": {"Y–Ge": 2.84, "Y–Sn": 3.18}, "neighbours": {"Y1": "6 Sn at 3.27 Å and 8 Y (2 at 3.28 and 6 at 3.86 Å)", "Y2": "2 Ge at 2.84 Å (70° apart), 5 Sn (2 at 3.18, 1 at 3.25 and 2 at 3.53 Å) and 4 Y at 3.86 Å", "Sn": "9 Y at 3.18 to 3.53 Å", "Ge": "6 Y at 2.84 Å [octahedron]"}, "shortest_distances_of_other_pairs_Å": {"Ge–Ge": 3.28, "Sn–Sn": 3.81, "Sn–Ge": 3.98}, "lowest_mixture_of_other_formulas": [{"formula": "Y5Sn4", "space_group": "Pnma", "share_of_atoms": 0.682, "formation_energy_eV_per_atom": -0.891, "structure_is_from": "the Materials Project"}, {"formula": "Y4Ge3", "space_group": "I-43d", "share_of_atoms": 0.212, "formation_energy_eV_per_atom": -1.013, "structure_is_by_analogy": true}, {"formula": "Y11Sn6Ge4", "space_group": "I4/mmm", "share_of_atoms": 0.106, "formation_energy_eV_per_atom": -0.921, "structure_is_by_analogy": true}], "energy_above_that_mixture_meV_per_atom": 13}, "structure": {"cell": {"a": 9.201, "c": 6.567}, "sites": [["Y", "4d", "1/3", "2/3", 0], ["Y", "6g", 0.2525, 0, 0.25], ["Sn", "6g", 0.6055, 0, 0.25], ["Ge", "2b", 0, 0, 0]], "relaxed_in": "r²SCAN", "before_relaxation": {"source": "a guess, made by putting other elements into another crystal's structure, and relaxing or resizing it with learned potentials", "space_group": "P6_3/mcm", "cell": {"a": 9.189, "c": 6.609}, "sites": [["Y", "4d", "1/3", "2/3", 0], ["Y", "6g", 0.2514, 0, 0.25], ["Sn", "6g", 0.6026, 0, 0.25], ["Ge", "2b", 0, 0, 0]]}}, "notes_on_the_results": {"notes": ["The relaxed crystal is itself among the listed phases, one built by analogy with a form of Zr₅Sn₃Si.", "No lower state came from starting with parallel or opposed spins."]}, "run_times": {"relaxation_and_ground_state": ["The learned potential PET-MAD, first guess at the structure, which DFT may not use (18 atoms): 9 s on 4 vCPUs (Intel Xeon).", "r²SCAN single point, 2 runs (18 atoms): 19 s (96 k-points, light settings) and 42 s (36 k-points, spin-polarised) on 4 vCPUs (AMD EPYC).", "r²SCAN single point, 9 runs: from 11 s (18 atoms, 96 k-points, spin-polarised, light settings) to 2.0 min (36 atoms, 48 k-points, spin-polarised, light settings) on 16 vCPUs (AMD EPYC), summing to 5.6 min.", "r²SCAN relaxation (18 atoms, 96 k-points, 5 steps): 19 s on 16 vCPUs (AMD EPYC).", "r²SCAN single point with band energies (18 atoms, 150 k-points, bands at 68 k-points): 20 s on 16 vCPUs (AMD EPYC).", "r²SCAN single point with density of states (18 atoms, 80 k-points, 640-point k-mesh for the density of states): 14 s on 16 vCPUs (AMD EPYC).", "r²SCAN+SOC single point with density of states (18 atoms, 80 k-points, 640-point k-mesh for the density of states): 44 s on 16 vCPUs (AMD EPYC).", "Together these used 2.0 vCPU-hours."]}}